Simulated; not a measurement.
{"formula": "Rb2NaHgF6", "space_group": "I4/mmm", "property": "magnetic ground state among collinear orders", "method": {"name": "r²SCAN", "program": "dft", "known_error": "On insulators without a U in our tests, it told rightly whether a magnet has a net moment or is an antiferromagnet in 124 of 135, missed measured ordered moments by 0.4 μB on average, and gave an order to 9 of 22 that really have none. Its competing phases and elements may have used any of our builds. Put on one zero, their energies agreed within 0.13 meV per atom in nine of ten, but about one magnetic run in fifty ended in another state."}, "notes": ["The moments are spins alone, and a site's is that within a sphere whose radius is about 0.4 of its atom's shortest bond.", "A label such as F2 counts that element's sites, in the structure's order.", "The values with spin–orbit coupling rest on a further run, with no atom moved and the spins started along c. All the others leave it out."], "caution": "Some of these results are doubtful; see the notes after them.", "structure": {"cell": {"a": 6.104, "c": 9.079}, "sites": [["Rb", "4d", 0, 0.5, 0.25], ["Na", "2a", 0, 0, 0], ["Hg", "2b", 0, 0, 0.5], ["F", "4e", 0, 0, 0.2435], ["F", "8h", 0.2581, 0.2581, 0]], "relaxed_in": "r²SCAN", "starting_structure": "a calculated one from the Alexandria database"}, "values": {"magnetic_order": "ferromagnetic", "kind_of_order_is_decided_in_this_method": false, "net_moment_μB_per_formula_unit": 1.0, "magnetisation_T": 0.069, "site_moments_μB": {"Hg": 0.34, "F2": 0.16}, "with_spin_orbit": {"sizes_of_spin_moments_μB": {"Hg": 0.35, "F": {"from": 0.01, "to": 0.16}}, "net_spin_moment_μB_per_formula_unit": 0.99}, "without_it_on_the_same_k_points": {"sizes_of_spin_moments_μB": {"Hg": 0.34, "F": {"from": 0.01, "to": 0.16}}, "net_spin_moment_μB_per_formula_unit": 1.0}, "list_of_orders_from_another_structure_or_filling": [{"order": "parallel spins", "energy_meV_per_magnetic_atom": 0}, {"order": "spins opposed in all of the Hg–Hg pairs at 6.10 Å and half at 6.26 Å", "energy_meV_per_magnetic_atom": 0.5}, {"order": "spins opposed in none of the Hg–Hg pairs at 6.10 Å and all at 6.26 Å", "energy_meV_per_magnetic_atom": 4.3}]}, "ground_state": {"method": "r²SCAN", "program": "dft", "energy_above_hull_meV_per_atom": 0}, "notes_on_the_results": {"notes": ["By their coarse meshes of k-points, the list's energies can be several meV off.", "The runs in the list of orders had another structure, spin state or filling of the orbitals than the ground state, so their energies don't measure the coupling of its spins.", "The crystal's relaxation began in space group Fm-3m with 10 atoms in the primitive cell, and didn't keep that symmetry.", "The magnetic order is undecided, since the lowest states are too close to rank with confidence. One of them has opposed spins and no net moment, and the values are for another.", "This is the lowest state found from 12 collinear starts. The list's distances and energies, per Hg, are from rougher runs with fewer k-points, on one structure close to the final one. With the two compared states relaxed and with the full k-points, the best other state lies 0.5 meV per Hg higher. The gap depends on the order: in r²SCAN and on the same k-points, another state, with opposed spins and no net moment, has a gap that is 0.20 eV wider.", "The starting structure's symmetry leaves electrons in a partly filled degenerate level, so strains that split it were tried too, and led to this state.", "Parallel spins gain 64 meV per Hg on leaving the crystal's symmetry, under which the electrons share a degenerate level's orbitals equally. That comes from filling some of those orbitals rather than others, together with the distortion, and mostly from the filling if the atoms hardly move.", "In r²SCAN, a gap as narrow as this crystal's is often half the real one, or less."]}}